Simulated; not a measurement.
{"formula": "CsLiPuS3", "space_group": "P2_1/m", "property": "magnetic ground state among collinear orders", "method": {"name": "r²SCAN+rVV10", "program": "dft", "known_error": "On compounds of Ce, Yb and the actinides in our tests, it told rightly whether a magnet has a net moment or is an antiferromagnet in 29 of 41, and gave moments to 30 of 43 that have no magnetic order."}, "notes": ["The moments are spins alone, and a site's is that within a sphere whose radius is about 0.4 of its atom's shortest bond.", "A label such as S1 counts that element's sites, in the structure's order.", "The values with spin–orbit coupling rest on a further run, with no atom moved and the spins started along c. All the others leave it out. A small change in an actinide's spin doesn't show that the coupling matters little.", "A partly filled 5f shell has several states in r²SCAN, and a calculation can end in one that is up to 0.1 eV per atom above the lowest, with another gap and another ranking of the magnetic orders.", "The moments on plutonium are the spins alone, without the orbital moment, which opposes the spin and is usually as large or larger. The real moments on plutonium, and their order, may be quite different, or they may vanish.", "r²SCAN puts the filled 5f levels of plutonium too high and the empty ones too low, so the real gap may be much wider than r²SCAN's."], "caution": "Some of these results are doubtful; see the notes after them.", "structure": {"cell": {"a": 9.031, "b": 4.129, "c": 9.545, "beta": 110.07}, "sites": [["Cs", "2e", 0.2201, 0.25, 0.2638], ["Li", "2e", 0.0781, 0.25, 0.5976], ["Pu", "2e", 0.6807, 0.25, 0.1516], ["S", "2e", 0.1344, 0.25, 0.8652], ["S", "2e", 0.5211, 0.25, 0.8506], ["S", "2e", 0.8023, 0.25, 0.4413]], "relaxed_in": "r²SCAN+rVV10", "starting_structure": "a calculated one from the Alexandria database"}, "values": {"magnetic_order": "ferromagnetic", "kind_of_order_is_decided_in_this_method": false, "net_moment_μB_per_formula_unit": 4.0, "magnetisation_T": 0.28, "site_moments_μB": {"Pu": 3.99, "S1": -0.08, "S2": -0.11, "S3": -0.08}, "with_spin_orbit": {"sizes_of_spin_moments_μB": {"Pu": 3.79}, "net_spin_moment_μB_per_formula_unit": 3.87}, "without_it_on_the_same_k_points": {"sizes_of_spin_moments_μB": {"Pu": 3.99}, "net_spin_moment_μB_per_formula_unit": 4.0}, "list_of_orders": [{"order": "spins opposed in none of the Pu–Pu pairs at 4.10 Å, none at 7.45 Å and all at 7.57 Å", "energy_meV_per_magnetic_atom": -0.1}, {"order": "parallel spins", "energy_meV_per_magnetic_atom": 0}, {"order": "spins opposed in none of the Pu–Pu pairs at 4.10 Å, all at 7.45 Å and all at 7.57 Å", "energy_meV_per_magnetic_atom": 0.8}, {"order": "spins opposed in none of the Pu–Pu pairs at 4.10 Å, all at 7.45 Å and none at 7.57 Å", "energy_meV_per_magnetic_atom": 0.9}, {"order": "spins opposed in all of the Pu–Pu pairs at 4.10 Å, none at 7.45 Å and none at 7.57 Å", "energy_meV_per_magnetic_atom": 23}]}, "ground_state": {"method": "r²SCAN+rVV10", "program": "dft", "energy_above_hull_meV_per_atom": 6}, "notes_on_the_results": {"notes": ["A run with spin–orbit coupling can settle in several states, so it was started both afresh and from the saved density of a run without the coupling. The start from the density gives the values with the coupling, since it ended 30 meV per Pu atom below the fresh start, which had a gap of 0.57 eV. These starts can't rule out a still lower state. Each run that read the density was on the DFT code, and its time includes a repeat of the run that saved it.", "By their coarse meshes of k-points, the list's energies can be several meV off.", "The magnetic order is undecided, since the lowest states are too close to rank with confidence. One of them has opposed spins and no net moment, and the values are for another.", "This is the lowest state found from ten collinear starts. The list's distances and energies, per Pu, are from rougher runs with fewer k-points, on the structure relaxed from parallel spins. With the full k-points, and relaxed only where that promised a gain, the best other state lies within 0.1 meV per Pu of it. The list leaves out further states, from +6.8 up."]}}